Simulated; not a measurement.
{"formula": "Sc4CoAl", "space_group": "F-43m", "property": "magnetic ground state among collinear orders", "method": {"name": "r²SCAN", "program": "dft", "known_error": "On metals of V to Ni other than oxides and halides in our tests, it told rightly whether a magnet has a net moment or is an antiferromagnet in 82 of 96, made strong magnets' net moments 14% too large on average, and gave moments to 13 of 22 that have no magnetic order. Its competing phases and elements may have used any of our builds. Put on one zero, their energies agreed within 0.13 meV per atom in nine of ten, but about one magnetic run in fifty ended in another state."}, "notes": ["The moments are spins alone, and a site's is that within a sphere whose radius is about 0.4 of its atom's shortest bond.", "A label such as Sc1 counts that element's sites, in the structure's order.", "The polarisation is averaged over about 0.1 eV.", "Moments that are too large can reverse the polarisation's sign, as they do in iron.", "r²SCAN puts the magnetic metals Cr, Fe and Co too low in energy beside many of their compounds, so one that has been made can seem unstable, most of all where that element is among its competing phases.", "In our tests r²SCAN made most magnetic metals' net moments too large, a few by over half. A weak moment can be several times too large, and even a large one may not be real."], "caution": "Some of these results are doubtful; see the notes after them.", "values": {"magnetic_order": "ferrimagnetic", "kind_of_order_is_decided_in_this_method": false, "net_moment_μB_per_formula_unit": 0.32, "magnetisation_T": 0.031, "site_moments_μB": {"Sc1": 0.1, "Sc2": 0.09, "Sc3": 0.07, "Co": -0.37}, "spin_polarisation_at_fermi_level_percent": 20, "list_of_orders": [{"order": "spins opposed in none of the Co–Co pairs at 3.84 Å and 2/3 at 4.94 Å", "energy_meV_per_magnetic_atom": -0.8}, {"order": "parallel spins on Co", "energy_meV_per_magnetic_atom": 0}, {"order": "spins opposed in 2/3 of the Co–Co pairs at 3.84 Å and none at 4.94 Å (0.2 μB on Co)", "energy_meV_per_magnetic_atom": 5.2}, {"order": "no moments", "energy_meV_per_magnetic_atom": 8.8}]}, "structure": {"cell": {"a": 12.419}, "sites": [["Sc", "16e", 0.1, 0.1, 0.1], ["Sc", "24f", 0.3101, 0, 0], ["Sc", "24g", 0.5579, 0.25, 0.25], ["Co", "16e", 0.8908, 0.8908, 0.8908], ["Al", "16e", 0.3297, 0.3297, 0.3297]], "relaxed_in": "r²SCAN", "starting_structure": "a calculated one from the Alexandria database"}, "ground_state": {"method": "r²SCAN", "program": "dft", "energy_above_hull_meV_per_atom": 13}, "notes_on_the_results": {"notes": ["By their coarse meshes of k-points, the list's energies can be several meV off.", "The magnetic order is undecided, since the lowest states are too close to rank with confidence. One of them has opposed spins and no net moment, and the values are for another. The largest moments, on Co, are outweighed by an opposed spin that is spread over the other atoms and between them. DFT often gives a metal weak moments that the real one lacks, so this one's may not be real.", "No state is clearly lower than this one, of those found from six collinear starts. The list's distances and energies, per Co, are from rougher runs with fewer k-points, on the structure relaxed from parallel spins. With the full k-points, and relaxed only where that promised a gain, the best other state lies 0.6 meV per Co lower. That is so slight that the state that parallel spins led to is shown by convention."]}}